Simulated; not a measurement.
{"material": "amorphous La₆₃Al₁₉Hf₉Y₉ oxynitride with 32% N", "nominal_atomic_percent": {"Al": 8.15, "Hf": 3.86, "La": 27.02, "N": 18.28, "O": 38.84, "Y": 3.86}, "how_its_cells_were_made": "The learned potential PET-MAD-S 1.6 cooled 6 melts of about 98 atoms (starting temperature 3900 to 4200 K) at 87 to 93 K/ps, with its pressure corrected to DFT's, to 45% of their starting temperature, and then to 300 K in a few ps. VASP, in r²SCAN+rVV10 without spin, then relaxed each glass's atoms and volume at 0 K. Springs kept the hot anions from pairing. So fast a quench leaves more disorder than a real glass has, and the composition may really crystallise or unmix.", "cell": "Number 4 of 6. One cell's values scatter about the glass's.", "atoms_in_the_cell": {"Al": 8, "Hf": 3, "La": 28, "N": 18, "O": 39, "Y": 4}, "structure": {"method": "A learned potential's quench, last relaxed in r²SCAN+rVV10 by our DFT code.", "cubic_cell_side_angstrom": 11.78, "positions_angstrom": {"Al": [[9.12, 2.15, 5.59], [1.96, 0.06, 5.66], [4.33, 3.77, 6.33], [8.82, 6.1, 9.83], [8.66, 0.56, 11.24], [4.79, 9.93, 10.56], [9.49, 6.97, 0.86], [3.06, 7.18, 10.52]], "Hf": [[11.47, 0.59, 4.04], [8.26, 10.78, 4.85], [3.5, 8.55, 1.56]], "La": [[9.96, 2.36, 9.07], [8.02, 4.76, 6.92], [4.58, 6.15, 4.27], [1.19, 8.85, 5.07], [6.96, 8.41, 7.31], [11.65, 4.7, 5.65], [8.94, 9.41, 10.32], [10.87, 9.93, 1.63], [3.67, 10.01, 7.65], [11.4, 7.73, 8.28], [6.79, 10.14, 1.27], [2.7, 1.77, 8.85], [6.63, 0.26, 8.86], [8.94, 1.03, 2.27], [0.38, 5.12, 10.13], [2.97, 6.35, 7.48], [6.31, 6.48, 1.03], [0.37, 2.08, 0.31], [5.93, 1.3, 5.71], [2.41, 11.72, 2.2], [8.01, 3.64, 11.61], [1.08, 6.15, 2.39], [5.21, 9.58, 4.5], [5.53, 3.16, 2.52], [10.47, 10.9, 7.48], [5.46, 4.03, 9.32], [9.68, 7.72, 4.48], [1.58, 9.99, 10.6]], "N": [[1.68, 1.23, 4.32], [9.95, 10.63, 3.74], [4.38, 10.29, 0.62], [3.59, 6.89, 0.49], [9.32, 5.58, 5.25], [9.75, 1.99, 11.67], [2.77, 4.65, 5.8], [3.92, 2.79, 10.51], [4.7, 2.4, 7.51], [0.04, 0.32, 2.07], [6.41, 5.35, 3.17], [11.29, 9.85, 9.39], [10.12, 2.09, 4.09], [3.73, 8.68, 9.7], [9.01, 10.87, 0.49], [4.37, 11.52, 9.61], [7.56, 8.91, 5.14], [6.83, 11.5, 3.62]], "O": [[7.6, 3.03, 5.26], [1.28, 7.39, 10.27], [0.45, 2.73, 9.74], [8.85, 5.42, 1.35], [3.31, 5.55, 9.77], [10.73, 8.8, 6.37], [5.38, 8.32, 2.46], [1.99, 0.43, 11.52], [1.6, 9.47, 1.26], [9.92, 7.06, 10.88], [3.07, 10.6, 5.01], [0.64, 5.62, 7.81], [5.42, 5.13, 6.88], [5.65, 4.26, 0.43], [7.51, 2.79, 9.13], [2.17, 0.04, 7.39], [8.39, 9.93, 8.04], [10.75, 7.48, 1.98], [0.63, 4.28, 3.49], [1.77, 8.36, 7.17], [0.2, 6.84, 4.56], [8.69, 6.88, 8.27], [6.57, 9.8, 10.43], [4.67, 8.07, 6.21], [9.76, 4.61, 9.72], [4.68, 3.01, 4.71], [7.26, 5.74, 10.49], [6.87, 0.9, 11.52], [3.45, 4.79, 2.58], [8.94, 0.21, 9.55], [7.75, 2.89, 2.08], [8.52, 0.58, 6.25], [3.53, 1.96, 1.77], [9.91, 3.12, 6.85], [5.77, 10.87, 6.78], [8.14, 8.13, 0.91], [0.31, 11.11, 5.61], [1.16, 4.46, 0.43], [2.82, 7.85, 3.4]], "Y": [[4.43, 0.95, 11.57], [3.4, 4.45, 0.25], [8.46, 4.5, 3.42], [2.49, 3.26, 3.9]]}}, "density": {"method": "The volume that VASP's r²SCAN+rVV10 gave after the learned potential's quench.", "known_error": "It was 4% from the measured density (root mean square) in 45 oxide glasses and dense films.", "g_per_cm3": 5.97}, "thermal_conductivity": {"method": "Calculated by the harmonic theory of Allen and Feldman, in r²SCAN+rVV10 without spin, by our plane-wave PAW DFT code. That relaxed the cell's atoms again at its volume, to 0.003 eV/Å, and found its force constants by perturbation theory, at 500 eV and Γ. They were interpolated to 4×4×4 wavevectors, with the long-ranged forces of the Born charges. A mode's diffusivity sums its couplings to the others by the heat flux, and we gave that sum's delta function a Gaussian's standard deviation of 0.89 meV, which is four spacings of the lower half of the modes. The modes have Bose–Einstein statistics, and the structure is frozen at every temperature. Anharmonicity, the long free paths of sound waves, any electrons' heat and a film's interfaces are left out.", "known_error": "It usually reads low, and it failed its check on films. For about 55 bulk oxide glasses at room temperature, it gave a median 0.8 of the measured value, and 0.65 to 1.1 for eight in ten. About a quarter of those were measured as diffusivities, which we multiplied by our own heat capacities. For 19 oxide and nitride films the median was 0.8 too, but that range was 0.5 to 1.6, and it predicted the changes between one laboratory's films no better than assuming none. In–Zn and In–Ga–Zn oxides read 0.45 to 0.75, and no oxide of Hf or Zr could be checked. Other temperatures are nearly unchecked, and the cold values can be much lower still, as Si₃N₄'s was at 100 K.", "at_300_k_w_per_m_k": 0.675, "along_x_y_and_z_at_300_k_w_per_m_k": [0.677, 0.687, 0.66], "by_temperature_w_per_m_k": {"100 K": 0.38, "150 K": 0.501, "200 K": 0.583, "250 K": 0.638, "300 K": 0.675, "400 K": 0.719, "500 K": 0.742, "600 K": 0.756}}, "dielectric_response": {"method": "Perturbation theory in r²SCAN+rVV10 by our DFT code, on a shifted 2×2×2 mesh, with the ions' part from the harmonic modes at Γ. One soft mode can dominate that part in a cell.", "known_error": "These weren't themselves checked against measurements. In 356 oxide cells both constants were a median 2% above those of a method in VASP, whose static constant erred by about 25% against measured oxides. That one was 1.6 to 1.8 times too high for five of nine films with much La or Zr, and only 0.4 to 0.6 of the four highest measured constants, those of Nb₂O₅, SrTa₂O₆, LaLuO₃ and a bismuth borate.", "electronic_dielectric_constant": 4.9, "static_dielectric_constant": 24.9, "mean_born_charges_e": {"Al": 2.45, "Hf": 3.59, "La": 3.98, "N": -3.13, "O": -2.57, "Y": 3.69}}, "run_times": ["r²SCAN+rVV10 relaxation, perturbation theory with a field and Allen–Feldman sums in our DFT code (100 atoms): 754 s on 16 vCPUs (AMD EPYC)."]}